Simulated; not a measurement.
{"formula": "U3Co2Ge7", "space_group": "Cmmm", "property": "altermagnetism and spin splitting", "method": {"name": "r²SCAN", "program": "dft", "known_error": "Its classing of a given order agreed with a second analysis for all 137 antiferromagnets in our tests, so it is as sure as the calculated order and structure."}, "notes": ["These values belong to the calculated collinear order, which may well not be the real one, and another order would have others.", "The values leave out spin–orbit coupling.", "The remaining notes are on the crystal's structure and ground state.", "A partly filled 5f shell has several states in r²SCAN, and a calculation can end in one that is up to 0.1 eV per atom above the lowest, with another gap and another ranking of the magnetic orders. In our tests, r²SCAN's volumes for metals with moments on uranium ran from 4% too small to 7% too large.", "The moments on uranium are the spins alone, without the orbital moment, which opposes the spin and is usually as large or larger. The real moments on uranium, and their order, may be quite different, and in many such metals they vanish.", "DFT can miss strong correlation in the 5f bands of uranium, so the real states at the Fermi level may be quite different.", "r²SCAN can give a metal moments that are too large, or that the real one lacks, and can choose the wrong order."], "caution": "The crystal's structure or ground state is in some doubt; see the notes after the results.", "values": {"is_altermagnet": false, "largest_spin_moment_within_a_sphere_μB": 2.4}, "structure": {"cell": {"a": 4.115, "b": 25.443, "c": 4.163}, "sites": [["U", "2a", 0, 0, 0], ["U", "4j", 0, 0.3165, 0.5], ["Co", "4i", 0, 0.129, 0], ["Ge", "2c", 0.5, 0, 0.5], ["Ge", "4i", 0, 0.2196, 0], ["Ge", "4i", 0, 0.4125, 0], ["Ge", "4j", 0, 0.0883, 0.5]], "relaxed_in": "r²SCAN", "starting_structure": "a calculated one from the Materials Project"}, "ground_state": {"method": "r²SCAN", "program": "dft", "energy_above_hull_meV_per_atom": 0, "magnetic_order": "antiferromagnetic"}, "notes_on_the_results": {"notes": ["In the calculated order, spins are opposed in all of the U2–U2 pairs at 3.96 Å and in none of the U1–U1 pairs at 4.12 Å. An element's sites are numbered as they come in the structure. The real crystal's pattern can be another.", "It isn't an altermagnet, since a translation takes one spin's atoms to the other's, which makes the two spins' bands the same at every k-point. None of the orders that were searched is one.", "The remaining notes are on the crystal's structure and ground state.", "In its magnetic order, a distortion strains the crystal by up to 0.4% and shifts atoms by up to 0.04 Å, which is averaged out in the structure that is given."]}}